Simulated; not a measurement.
{"formula": "Na2AgPbCl8", "space_group": "P-1", "property": "relaxed structure and formation energy", "method": {"name": "r²SCAN+rVV10", "program": "our DFT code"}, "notes": ["A learned potential took the relaxation's first steps, and DFT finished it. No distortion of lower symmetry was looked for, except any that an order of spins or orbitals brings, so the crystal may be unstable against one.", "The values with spin–orbit coupling rest on a further run, with no atom moved and the spins started along c. All the others leave it out. In our tests on six compounds, our DFT code and VASP differed by 0.01 eV per atom on average in the coupling's effect on the formation energy.", "The hull is built from a list of measured and predicted phases of these elements, in the same method. Most of those were relaxed by a learned potential and then loosely by DFT, which in a few left the potential's cell as it was.", "In our tests the cohesive energies of 22 transition metals missed by 0.4 eV per atom on average, and a compound carries its elements' errors in proportion.", "Without spin–orbit coupling, which lowers free atoms of Tl, Pb, Bi and Po, the cohesive energy is too high.", "A label such as Cl1 counts that element's sites, in the structure's order.", "The formation energy is relative to bcc Na, fcc Ag, fcc Pb and Cl₂ molecules.", "Our list of phases has no other structure of this formula, so none was compared.", "Its gap is called direct or indirect in the zone of the magnetic cell, which is twice as large as the crystal's primitive cell and folds its bands.", "Without a U, the gap in r²SCAN+rVV10 of a compound with moments on an open d shell can be several times too narrow.", "r²SCAN+rVV10 can choose the wrong magnetic order, or give one to a crystal that really has none."], "structure": {"cell": {"a": 6.087, "b": 6.292, "c": 8.072, "alpha": 86.21, "beta": 85.16, "gamma": 85.44}, "sites": [["Na", "2i", 0.4915, 0.4804, 0.7594], ["Ag", "1a", 0, 0, 0], ["Pb", "1b", 0, 0, 0.5], ["Cl", "2i", 0.2118, 0.1399, 0.7377], ["Cl", "2i", 0.2435, 0.6549, 0.5079], ["Cl", "2i", 0.2568, 0.1525, 0.2719], ["Cl", "2i", 0.2466, 0.6795, 1.0036]], "relaxed_in": "r²SCAN+rVV10", "before_relaxation": {"source": "a calculated one from the Alexandria database", "space_group": "P-1", "cell": {"a": 6.35, "b": 6.446, "c": 8.515, "alpha": 85.61, "beta": 83.41, "gamma": 81.89}, "sites": [["Na", "2i", 0.4822, 0.4611, 0.7575], ["Ag", "1a", 0, 0, 0], ["Pb", "1b", 0, 0, 0.5], ["Cl", "2i", 0.1749, 0.1402, 0.7402], ["Cl", "2i", 0.2516, 0.651, 0.5118], ["Cl", "2i", 0.2604, 0.1478, 0.2911], ["Cl", "2i", 0.2849, 0.698, 0.9993]]}}, "values": {"formation_energy_eV_per_atom": -1.201, "energy_above_hull_meV_per_atom": 59, "cohesive_energy_eV_per_atom": 2.79, "band_gap_eV": 0.69, "gap_is_direct": false, "least_direct_gap_eV": 0.71, "density_g_per_cm3": 3.49, "volume_Å3_per_atom": 25.54, "magnetic_order": "antiferromagnetic", "kind_of_order_is_decided_in_this_method": true, "net_moment_μB_per_formula_unit": 0.0, "formation_energy_with_spin_orbit_eV_per_atom": -1.183, "band_gap_with_spin_orbit_eV": 0.69, "dimensions_of_bonding": 3, "is_polar": false, "nearest_neighbours_Å": {"Ag–Cl": 2.42, "Pb–Cl": 2.5, "Na–Cl": 2.68}, "neighbours": {"Na": "6 Cl at 2.68 to 2.86 Å [NaCl₆ octahedron, angles 81 to 102°]", "Ag": "6 Cl (2 at 2.42, 2 at 2.53 and 2 at 3.05 Å) [AgCl₆ octahedron, uneven bonds, angles 78 to 102°]", "Pb": "6 Cl (2 at 2.50, 2 at 2.53 and 2 at 2.63 Å) [PbCl₆ octahedron, angles 87 to 93°]", "Cl1": "1 Ag at 2.53 Å, 1 Pb at 2.63 Å and 1 Na at 2.86 Å", "Cl2": "1 Pb at 2.53 Å and 2 Na at 2.72 and 2.75 Å", "Cl3": "1 Pb at 2.50 Å, 1 Na at 2.86 Å and 1 Ag at 3.05 Å", "Cl4": "1 Ag at 2.42 Å and 2 Na at 2.68 and 2.69 Å"}, "shortest_distances_of_other_pairs_Å": {"Na–Na": 3.92}, "lowest_mixture_of_other_formulas": [{"formula": "NaAgCl3", "space_group": "P2_1/c", "share_of_atoms": 0.417, "formation_energy_eV_per_atom": -1.205, "structure_is_by_analogy": true}, {"formula": "PbCl2", "space_group": "Pnma", "share_of_atoms": 0.25, "formation_energy_eV_per_atom": -1.464, "structure_is_from": "the Materials Project"}, {"formula": "Cl2", "space_group": "Cmce", "share_of_atoms": 0.167, "formation_energy_eV_per_atom": -0.207, "structure_is_from": "the Materials Project"}, {"formula": "NaCl", "space_group": "Fm-3m", "share_of_atoms": 0.167, "formation_energy_eV_per_atom": -2.147, "structure_is_from": "the Materials Project"}], "energy_above_that_mixture_meV_per_atom": 59}, "notes_on_the_results": {"notes": ["Through its 6 Cl, Na shares edges with 2 Na, and corners with 4 Ag and 4 Pb. Through its 6 Cl, Ag shares edges with 2 Pb, and corners with 8 Na. Through its 6 Cl, Pb shares edges with 2 Ag, and corners with 8 Na.", "Spin–orbit coupling changes the gap by at most a third, and on average narrows the direct gaps by under a third of the least one, so the bands are taken not to be inverted by it."], "on_the_method": {"known_error": "On compounds with a large volume per atom in our tests, it missed measured formation enthalpies by 0.06 eV per atom and volumes by 1.7% on average. Its competing phases and elements may have used any of our builds. Put on one zero, their energies agreed within 0.13 meV per atom in nine of ten, but about one magnetic run in fifty ended in another state."}}, "run_times": {"relaxation_and_ground_state": ["The learned potential PET-MAD, first guess at the structure, which DFT may not use (12 atoms): 11 s on 4 vCPUs (Intel Xeon).", "Our DFT code, r²SCAN+rVV10 single point, 19 runs: from 8 s (12 atoms, 32 k-points, spin-polarised) to 33 s (24 atoms, 40 k-points, spin-polarised, light settings) on 16 vCPUs, summing to 6.3 min.", "Our DFT code, r²SCAN+rVV10 relaxation (12 atoms, 64 k-points, spin-polarised, 7 steps): 24 s on 16 vCPUs (Intel Xeon).", "Our DFT code, r²SCAN+rVV10 single point with band energies, 3 runs (24 atoms, spin-polarised): from 20 s (24 k-points, bands at 14 k-points) to 93 s (72 k-points, bands at 69 k-points) on 16 vCPUs (Intel Xeon), summing to 3.0 min.", "Our DFT code, r²SCAN+rVV10+SOC single point with band energies, 2 runs (24 atoms, 24 k-points): 77 s (with a search for the band edges over many further k-points) and 81 s (bands at 14 k-points) on 16 vCPUs (Intel Xeon).", "Together these used 3.3 vCPU-hours."]}}